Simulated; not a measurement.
{"formula": "Cs3TiTe3", "space_group": "C2/m", "property": "band gap", "method": {"name": "HSE06, without phonons or spin–orbit coupling, but for the values that name the coupling", "program": "dft", "known_error": "In our tests on 44 magnetic insulators of 3d metals, HSE06 missed the measured gap, mostly an edge of absorption, by 0.7 eV on average, and was usually too wide."}, "notes": ["HSE06 can hold up moments and open a false gap in a compound that is really a metal, as many with one d electron or a mixed valence are.", "That is with the moments along c, and is only an estimate, since a magnet's band edges may be other states in the two methods.", "Coordinates of k are in the reciprocal axes of the conventional cell.", "The remaining notes are on the crystal's structure and ground state.", "r²SCAN+rVV10 can choose the wrong magnetic order, or give one to a crystal that really has none."], "structure": {"cell": {"a": 9.661, "b": 14.089, "c": 9.614, "beta": 107.54}, "sites": [["Cs", "4g", 0, 0.1599, 0], ["Cs", "4h", 0, 0.3011, 0.5], ["Cs", "4i", 0.3887, 0, 0.1301], ["Ti", "4i", 0.1343, 0, 0.6376], ["Te", "4i", 0.1452, 0, 0.3613], ["Te", "8j", 0.2292, 0.3485, 0.2228]], "relaxed_in": "r²SCAN+rVV10", "starting_structure": "a calculated one from the Alexandria database"}, "values": {"band_gap_eV": 1.87, "gap_type": "direct", "valence_top_at": "zone-boundary point k = (0, 1, 0)", "conduction_bottom_at": "zone-boundary point k = (0, 1, 0)", "least_direct_gap_eV": 1.87, "band_gap_with_spin_orbit_eV": 1.87, "sizes_of_the_largest_moments_within_atomic_spheres_μB": {"Ti": 0.69}}, "ground_state": {"method": "r²SCAN+rVV10", "program": "dft", "energy_above_hull_meV_per_atom": 0, "band_gap_eV": 0.7, "band_gap_with_spin_orbit_eV": 0.69, "magnetic_order": "antiferromagnetic"}, "notes_on_the_results": {"notes": ["The valence bands are as high at the zone-boundary point k = (0, 1, 0.5), to within 0.01 eV.", "Spin–orbit coupling doesn't change the gap in r²SCAN+rVV10 on this structure, and so is taken not to change HSE06's."]}, "run_times": {"this_property": ["HSE06 single point with band energies (14 atoms, 18 k-points, bands at 4 k-points, spin-polarised): 76 s on 32 vCPUs (AMD EPYC)."]}}